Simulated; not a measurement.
{"formula": "Ca2Ge7O16", "space_group": "P-4b2", "property": "orbital make-up of the electronic states", "method": {"name": "r²SCAN, with Löwdin's projections of the states", "program": "our DFT code", "known_error": "In our tests on 61 crystals, our DFT code and VASP agreed within 0.05 eV on a centre and 1 point on a share nine times in ten, but another choice of orbitals often changes a share by 10 to 60% of itself, and typically moves a centre by 0.1 eV, or by 0.3 for an early metal's d and 0.7 for a metal's p."}, "notes": ["Our DFT code projects the states on free atoms' orbitals, made orthogonal by Löwdin's method, and our own script averages over energy, so counts and shares are approximate.", "A shell's centre is the mean energy of the middle 80% of its filled states, over all its element's atoms, and its marks are the means around their 10% and 90% points. Its count includes its share of the bonds, so a formally empty shell has one too.", "What a shell has below the lowest energy that is counted, as in the 2s bands of N, O and F, is left out, so its count can be short.", "Energies are from the valence-band top, and states are counted down to −12 eV, or −17 for Ge 4s. A shell may have gaps between its marks, so its centre is a mean and needn't be a level. Weight in a distant band can pull a mark far out, and the centre too.", "The shares of the highest filled and the lowest empty state are means over any states that are degenerate with them. Those within 0.3 eV can differ, since a flatter band nearby can outweigh that state.", "The empty d shell of Ca is projected on for the shares, and not for the counts.", "The d shell of Ca is wide enough to take in part of the neighbours' states, so its weight in the filled states can be too high.", "The remaining notes are on the crystal's structure and ground state.", "The gap in r²SCAN is typically 20 to 30% too narrow, by our tests."], "caution": "Some of these results are doubtful; see the notes after them.", "values": {"filled_shells": {"Ge 4s": {"electrons_per_atom": 0.6, "centre_eV": -7.38, "lower_mark_eV": -8.7, "upper_mark_eV": -4.7}, "Ge 4p": {"electrons_per_atom": 1.0, "centre_eV": -4.2, "lower_mark_eV": -6.3, "upper_mark_eV": -2.2}, "O 2p": {"electrons_per_atom": 5.1, "centre_eV": -2.33, "lower_mark_eV": -5.9, "upper_mark_eV": -0.5}}, "shares_within_0.3_eV_of_the_valence_band_top_percent": {"O 2p": 98, "Ca 3d": 1, "the rest": 1}, "shares_within_0.3_eV_of_the_conduction_band_bottom_percent": {"Ge 4s": 36, "O 2p": 15, "Ge 4p": 2, "Ca 3d": 1, "the rest": 46}, "shares_of_the_highest_filled_state_percent": {"O 2p": 98, "the rest": 1}, "shares_of_the_lowest_empty_state_percent": {"Ge 4s": 36, "O 2p": 12, "Ca 3d": 1, "Ge 4p": 1, "the rest": 50}}, "structure": {"cell": {"a": 11.372, "c": 4.651}, "sites": [["Ca", "4g", 0.1648, 0.6648, 0], ["Ge", "2d", 0, 0.5, 0.5], ["Ge", "4g", 0.3664, 0.8664, 0], ["Ge", "8i", 0.0666, 0.1875, 0.4904], ["O", "8i", 0.001, 0.3833, 0.2519], ["O", "8i", 0.0279, 0.2805, 0.7759], ["O", "8i", 0.0678, 0.8598, 0.3387], ["O", "8i", 0.1698, 0.2343, 0.2312]], "relaxed_in": "r²SCAN", "starting_structure": "a measured one from the Crystallography Open Database"}, "ground_state": {"method": "r²SCAN", "program": "our DFT code", "energy_above_hull_meV_per_atom": 2, "magnetic_order": "none"}, "notes_on_the_results": {"notes": ["The rest of the states lies in shells that aren't named, such as most elements' outer s, or in no orbital, as between the atoms. At the conduction-band bottom it is so large that the named shells are a poor description. Most metals' empty p shells aren't projected on, so their neighbours' counts and shares take in part of that weight."]}, "run_times": {"this_property": ["Our DFT code, r²SCAN single point with density of states, 2 runs (50 atoms, 54 k-points, 300-point k-mesh for the density of states): 1.8 to 2.2 min each on 16 vCPUs (AMD EPYC).", "Of these, the runs added for the analysis of the shells used 35 vCPU-minutes.", "Of these, the runs added for the analysis of the band edges used 29 vCPU-minutes."]}}